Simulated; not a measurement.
{"formula": "BaSr3O4", "space_group": "Cmmm", "property": "point defect", "of": {"defect": "Li on Sr's site", "site": ["Sr", "4f", 0.25, 0.25, 0.5]}, "method": {"name": "r²SCAN supercell at one k-point, searched from several starting structures in PBEsol, corrected for its size, and set against HSE06's band edges", "program": "VASP 6.6.1, with our DFT code for the band edges and the permittivity, and pydefect 0.10.1 for the correction", "known_error": "Twenty-four acceptors' levels were 0.26 eV from measured ones on average, and mostly too deep, and localised holes were up to 0.8 eV too deep; formation energies were 0.5 eV off for Schottky and Frenkel pairs, nearly all in halides, and a like calculation of neutral oxygen vacancies was 0.8 eV off."}, "notes": ["Charges from +1 to −1 were calculated, in a supercell of 48 atoms whose images lie 9.8 Å apart. There, at one mean-value k-point, away from Γ, VASP relaxed eleven defect structures with PBEsol, and then, with r²SCAN, the best at each charge that the defect held. A relaxation stops, often at its first step in the second functional, once it is predicted to gain under 4 meV more in the first or 8 meV in the second, and that gain is counted. One that runs out of steps may have up to 50 meV left. The size correction (after Kumagai and Oba) uses a static permittivity of 23 to 25 by axis. Of two sites it is on the one that is lowest at a charge of −1, by 0.64 eV in PBEsol. Its other charges were started only there, and on another site its levels may differ.", "The remaining notes are on the crystal's structure and ground state.", "The gap in r²SCAN is typically 20 to 30% too narrow, by our tests."], "caution": "Some of these results are doubtful; see the notes after them.", "structure": {"cell": {"a": 7.45, "b": 10.521, "c": 3.715}, "sites": [["Ba", "2a", 0, 0, 0], ["Sr", "2b", 0.5, 0, 0], ["Sr", "4f", 0.25, 0.25, 0.5], ["O", "4h", 0.261, 0, 0.5], ["O", "4i", 0, 0.255, 0]], "relaxed_in": "r²SCAN", "starting_structure": "a calculated one from the Alexandria database"}, "values": {"host_band_gap_eV": 4.17, "stable_charges": [1, 0, -1], "transition_levels": [{"charges": "+1/0", "above_valence_band_eV": null, "below_conduction_band_eV": null}, {"charges": "0/-1", "above_valence_band_eV": 0.71, "below_conduction_band_eV": 3.46, "kind": "hole localised at the defect"}], "formation_energy_with_fermi_level_at_valence_band_top_eV": {"+1": 1.43, "0": 1.64, "-1": 2.36}, "formation_energy_with_fermi_level_in_mid_gap_eV": 0.27, "growth_for_these_energies": {"favours_the_defect": "most", "chemical_potentials_from_elements_at_0_K_eV": {"Li": -2.42, "Sr": -4.85}, "in_equilibrium_with": ["the phases into which the crystal would decompose, in its place", "O₂ gas at 1000 K and 1 bar", "solid SrO from the Materials Project", "solid Li₂O from the Materials Project"]}, "unpaired_electrons": {"+1": 0, "0": 1, "-1": 0}, "capture_of_a_carrier": {"charge_before": 0, "captures": "electron", "zero_phonon_line_eV": 3.45, "relaxation_energy_eV": 0.8, "mean_phonon_energy_meV": 37, "huang_rhys_factor": 21.4, "classical_barrier_to_nonradiative_capture_eV": 2.2, "emission_peak_if_radiative_eV": 2.65, "emission_width_at_300_K_eV": 0.52}}, "ground_state": {"method": "r²SCAN", "program": "our DFT code", "energy_above_hull_meV_per_atom": 26, "magnetic_order": "none"}, "notes_on_the_results": {"notes": ["Aligned by the mean electrostatic potential, HSE06's valence-band top lies 0.75 eV below r²SCAN's, and its conduction-band bottom 0.30 eV above r²SCAN's, whose gap is 3.12 eV with the supercell's settings. Unless it is said below, a deep level stays put while those edges move, so its depth changes by that edge's shift.", "The level (+1/0) isn't settled, since if the localised hole comes out too deep, it comes out too near the valence band. The crossing (+1/−1) doesn't depend on that, and lies 0.46 eV above the valence-band top. At the level (0/−1) the hole is localised on a single O (one with 2 Ba and 3 Sr neighbours). Its energy is taken from the orbital that it empties, in the distorted cell with that orbital filled, since r²SCAN would spread it out, and moves with the valence-band top from r²SCAN to HSE06.", "At a charge of −1, it has 3 O at 2.02 to 2.28 Å, where Sr had 6 O at 2.63 Å (of which 3 O are now 3.45 to 3.61 Å away), and lies 0.9 Å off the site. At a charge of +1, it has 3 O at 2.00 to 2.05 Å, where Sr had 6 O at 2.63 Å (of which 3 O are now 2.83 to 3.62 Å away), and lies 0.9 Å off the site, and one O atom has moved 2.7 Å off its site, and two O have formed a bond of 1.50 Å. At a charge of 0 the defect has the localised hole. 76% of its orbital is on one O. The O's 3 bonds to Sr, of 2.40 to 2.54 Å, lengthen by between 0.06 and 0.10 Å, and its 2 bonds to Ba, of 2.65 Å, lengthen by 0.11 Å.", "These energies put the crystal 26 meV per atom above its competing phases of other formulas, which is within the functional's error, so it is taken as level with them, which narrows the chemical potentials' range or fixes them.", "At a charge of 0 the defect can capture an electron from the conduction-band bottom, which frees 3.45 eV. The atoms then move, by 2.3 amu^½ Å in mass-weighted distance, and give 0.80 eV to phonons, so the emission peaks at 2.65 eV. Of that relaxation, 0.42 eV is the correction for the cell's size, mostly for the ions' polarisation beyond it. The motion and its forces are only those within the cell. By the forces that set off that motion, the phonons' mean energy is 37 meV, and so the Huang–Rhys factor is 21. That makes the band 0.41 eV wide at half its height in the cold, and 0.52 eV at 300 K. The two states' parabolas cross 2.2 eV up, which is the classical barrier to capture without light. Any error in HSE06's gap passes into these energies. Stiff modes rule the phonons' mean energy, so the Huang–Rhys factor is a lower bound. In our tests in GaN, this method's emission peaks were 0.15 to 0.9 eV too low.", "By this method a hole also traps itself in the perfect crystal, by 0.40 eV, so no more than the rest of its depth binds it to the defect.", "These numbers aren't settled, and are only for information. Counted from the valence-band top, the runs put the level (+1/0) at 0.21 eV.", "O₂ is taken as no richer than at 1000 K and 1 bar, and all else is at 0 K. With the Fermi level less than 1.81 eV below the conduction-band bottom its energy is below zero, so it would form until it had pushed the Fermi level back.", "The charge 0 is stable by only 0.25 eV, which is within this method's error, so it may not be stable at all. This Li has no valence electron left to give once the defect's charge is −1, so at +1 the further holes are on the host's atoms. Only the nearest neighbours are listed, so longer bonds may be left out. HSE06 often makes so wide a gap too narrow, by a few tenths of an eV or, in the widest, by over 2 eV, so levels may lie further from one edge or both than is given, and one just inside the true gap may be missed. The edges' error also passes into the formation energies of charged states, and of those with a shallow or localised carrier.", "The remaining notes are on the crystal's structure and ground state.", "Learned potentials relaxed some other structures of this formula and put them higher, and DFT didn't calculate them, so one may still be lower."]}, "run_times": {"this_property": ["Our DFT code, r²SCAN single point (8 atoms, 54 k-points): 6 s on 4 vCPUs (AMD EPYC).", "Our DFT code, HSE06 single point with band energies (8 atoms, 45 k-points, bands at 3 k-points): 23 s on 16 vCPUs (AMD EPYC).", "Our DFT code, r²SCAN single point with band energies (8 atoms, 128 k-points, bands at 4 k-points): 5 s on 4 vCPUs (AMD EPYC).", "Our DFT code, r²SCAN DFPT Γ-point phonons, permittivity and Born charges with their ground state (8 atoms, 54 k-points, further k-points of its own for the field's response): 15 s on 16 vCPUs (AMD EPYC).", "pydefect, finite-size charge corrections, 18 runs: 2 to 3 s each on 4 vCPUs (AMD EPYC), summing to 39 s.", "Its runs, timed or not, include those on the perfect crystal, and any on an element, but not those behind its hull of competing phases."]}}